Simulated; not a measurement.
{"formula": "Cs2PbF6", "space_group": "P-3m1", "property": "orbital make-up of the electronic states", "method": {"name": "r²SCAN, with Löwdin's projections of the states", "program": "our DFT code", "known_error": "In our tests on 61 crystals, our DFT code and VASP agreed within 0.05 eV on a centre and 1 point on a share nine times in ten, but another choice of orbitals often changes a share by 10 to 60% of itself, and typically moves a centre by 0.1 eV, or by 0.3 for an early metal's d and 0.7 for a metal's p."}, "notes": ["Our DFT code projects the states on free atoms' orbitals, made orthogonal by Löwdin's method, and our own script averages over energy, so counts and shares are approximate.", "A shell's centre is the mean energy of the middle 80% of its filled states, over all its element's atoms, and its marks are the means around their 10% and 90% points. Its count includes its share of the bonds, so a formally empty shell has one too.", "What a shell has below the lowest energy that is counted, as in the 2s bands of N, O and F, is left out, so its count can be short.", "Energies are from the valence-band top, and states are counted down to −12 eV, or −17 for Cs 5p and Pb 6s. A shell may have gaps between its marks, so its centre is a mean and needn't be a level. Weight in a distant band can pull a mark far out, and the centre too.", "The shares of the highest filled and the lowest empty state are means over any states that are degenerate with them. Those within 0.3 eV can differ, since a flatter band nearby can outweigh that state.", "The rest of the states lies in shells that aren't named, such as most elements' outer s, or in no orbital, as between the atoms. Most metals' empty p shells aren't projected on, so their neighbours' counts and shares take in part of that weight.", "The empty d shell of Cs isn't projected on, so the other atoms' shares take in part of that weight.", "These states are calculated without spin–orbit coupling, which would split Cs 5p and Pb 6p.", "The remaining notes are on the crystal's structure and ground state.", "The gap of a halide in r²SCAN is typically 25 to 35% too narrow, by our tests."], "caution": "The crystal's structure or ground state is in some doubt; see the notes after the results.", "values": {"filled_shells": {"Cs 5p": {"electrons_per_atom": 5.9, "centre_eV": -3.76, "lower_mark_eV": -4.1, "upper_mark_eV": -2.5}, "Pb 6s": {"electrons_per_atom": 0.8, "centre_eV": -5.42, "lower_mark_eV": -5.5, "upper_mark_eV": -5.2}, "Pb 6p": {"electrons_per_atom": 0.7, "centre_eV": -2.16, "lower_mark_eV": -3.5, "upper_mark_eV": -1.6}, "F 2p": {"electrons_per_atom": 5.6, "centre_eV": -0.68, "lower_mark_eV": -2.6, "upper_mark_eV": -0.1}}, "shares_within_0.3_eV_of_the_valence_band_top_percent": {"F 2p": 96, "the rest": 4}, "shares_within_0.3_eV_of_the_conduction_band_bottom_percent": {"F 2p": 41, "Pb 6s": 40, "the rest": 20}, "shares_of_the_highest_filled_state_percent": {"F 2p": 94, "the rest": 6}, "shares_of_the_lowest_empty_state_percent": {"F 2p": 37, "Pb 6s": 35, "the rest": 28}}, "structure": {"cell": {"a": 6.429, "c": 5}, "sites": [["Cs", "2d", "1/3", "2/3", 0.2964], ["Pb", "1a", 0, 0, 0], ["F", "6i", 0.1569, 0.8431, 0.7743]], "relaxed_in": "r²SCAN", "starting_structure": "a calculated one, made by putting other elements into a structure from the Materials Project or the Crystallography Open Database and relaxing it with the learned potential PET-OMat"}, "ground_state": {"method": "r²SCAN", "program": "our DFT code", "energy_above_hull_meV_per_atom": 0, "magnetic_order": "none"}, "notes_on_the_results": {"notes": ["The highest energy at which Cs 5p holds most of the states is −3.42 eV, and the next band begins 1.20 eV above that.", "The remaining notes are on the crystal's structure and ground state.", "Learned potentials relaxed some other structures of this formula and put them higher, and DFT didn't calculate them, so one may still be lower."]}, "run_times": {"this_property": ["Our DFT code, r²SCAN single point with density of states (9 atoms, 5×5×5 k-mesh, 1,100-point k-mesh for the density of states): 10 s on 16 vCPUs (Intel Xeon)."]}}